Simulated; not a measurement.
{"defect": "a vacancy of Ga", "passivant": "3 H", "place": "3.4 Å into the GaN from interface 1, the Ga face, (0001), of GaN under Al₂O₃", "stack": "Al₂O₃ on GaN(0001)", "series": ["H at one Ga vacancy (at Ga110, a vacancy of Ga) in a stack of Al₂O₃ on GaN(0001), by the number of passivating atoms"], "model": "The clean cell has 285 atoms and is 11.5 × 11.5 Å in the plane. It repeats 13 Å of GaN and 11 Å of amorphous Al₂O₃, with no vacuum. The cell is a periodic stack of 13 Å of GaN(0001), at its own r²SCAN lattice in the plane, and 11 Å of amorphous Al₂O₃, of about 3.2 g/cm³. The channel's two faces have 14 Ga–O, 12 N–Al, 3 N–H and 1 Ga–H bonds. The film has just enough oxygen to close every shell. The learned potentials NEP89 and PET-MAD melted the film and cooled it over about 110 ps, with restraints that kept the faces' chosen bonds, the layers and a small dipole, and hindered its crystallising. It was chosen from several such quenches for a clean gap and a weak field in the channel, in r²SCAN. r²SCAN made and undid 24 defects in it, to let it settle, and relaxed its atoms and its period. A real interface has many local structures, and this is only one model. The disorder of so small a cell leaves a built-in field of about 0.9 V/nm in the film, in HSE06, which shifts its levels with depth. The Al₂O₃ has partly ordered, following the crystal, with its O in five planes, so it is no true glass, though its band edges are taken as the glass's.", "method": "Plane-wave PAW DFT in our DFT code, with waves that fade out about a cutoff of 510 eV and end at 561, the one k-point (¼, ¼, ¼) and 0.01 eV of Gaussian smearing. The meta-GGA r²SCAN and the screened hybrid HSE06 each relaxed all the atoms, at a fixed lattice. The learned potential PET-MAD, which knows no charge, relaxed 84 starts of the bare defect and 62 with the passivant, and proposed their forms. Rough neutral single points, and then the relaxed states' orbitals, suggested which charges could be stable with the Fermi level between about -0.2 and 3.5 eV on HSE06's scale below. No charge past ±4 was tried, nor past ±2 in a cell that differs from the clean one only by an O atom or an added H. This case is an exception, as its search went on to +7. r²SCAN relaxed the likeliest forms, and any that were built by rule, with the charge +4, +3, +2, +1, 0, −1, −2 or −3 when bare and +7, +6, +5, +4, +3, +2, +1 or 0 with the passivant. In each charge that the bare defect or the passivated one held, it also relaxed any new form among the lowest two that another learned potential found from those forms and 32 or more distortions. For the bare and the passivated defect that search had two rounds, whose starts and forms are counted together, repeats included. The second had more and other distortions, and handed up to twice as many forms to r²SCAN. In the end, in the model of the images, one Gaussian and its dipole were replaced, unless that gave a lower energy, by three Gaussian charges of either sign, at the defect's centre and 4 Å above and below it, which add up to its own and are fitted to the far atoms' potential. The forms were then ranked again. HSE06 relaxed the lowest of them, and further starts. Each charge's lowest state was then solved again with a free spin and a search for lower electronic states. A charge counts only if it stays at the defect, and its periodic images are removed by this study's own solution of Komsa and Pasquarello's model for layered dielectrics. The single points are only of the charges that HSE06 holds. So small a cell can't show a shallow level. A layer's band edges are calculated apart, in the same functional on a k-mesh, and lined up by the potential at its inner atoms. They are the bulk material's, and lack a thin layer's confinement, though a monolayer's are those of the lone sheet. A crystal's have r²SCAN's shift from spin–orbit coupling, which nothing else has, and a glass's lie in the tails of its bands. No energy has vibrations or temperature.", "known_errors": "Against 10 measured activation energies of H₂'s reaction with dangling bonds and of the H's loss, with zero-point terms, HSE06 was 0.35 eV off on average (16% of their size). That missed our marks, but beat predicting no change between like cases. The others' mean misses were: HISS 0.36 eV (17%), r²SCAN 0.39 eV (18%). At the Si and Ge of a channel, its barriers counted from H₂ in the gas were on average 0.33 eV too low (21%), and its energies to free an H atom 0.48 eV too high (18%). Some of the measured barriers count from H₂ dissolved in the oxide, which could move that first error by 0.1 eV (6%) either way. Those are all in Si, SiGe, SiC or SiO₂, and no other material's, passivant's or step's energy was checked. r²SCAN's anharmonic X–H stretches were on average 2.6% from 12 measured ones, some of them on free surfaces. That failed our check, as it did no better between like cases than predicting no change. Against 10 measured levels of dangling bonds at Si and SiC under SiO₂, HSE06 was 0.58 eV off on average (28% of the gap). That failed our check, as it did no better between like cases than predicting no change. On Si its +1/0 levels were on average 0.31 eV too low (28%), and its 0/−1 levels 0.13 eV too high (12%). On SiC those of a C adatom over a second-layer C, which may not be the measured centre, were 2.01 eV too high (62%). On the hollow site, which was tried afterwards, its +1/0 level was 0.43 eV too low (13%), and its 0/−1 level 0.92 eV too high (28%). Against 46 measured levels of main-group defects in bulk crystals, placed in the middle of such stacks' channels, HSE06 gave a value for 43, and was 0.13 eV off on average (7% of the gap). That missed our marks, but beat predicting no change between like cases. Against 24 measured levels of transition metals placed likewise, HSE06 was 0.18 eV off on average (13% of the gap). That passed our check. Against 9 measured levels in insulators, which are less surely assigned, HSE06 gave a value for 7, and was 0.54 eV off on average (8% of the insulator's calculated gap), mostly too low. That missed our marks, but beat predicting no change between like cases. Against 36 measured valence offsets at insulators, HSE06 was 0.73 eV off on average (36% of their size), mostly too low. That missed our marks, but beat predicting no change between like cases. HSE06's isotropic hyperfine couplings were a median of 22% from 9 measured ones. That missed our marks, but beat predicting no change between like cases. This stack's HSE06 barrier for holes from GaN into amorphous Al₂O₃, at its (0001) face, is 0.65 eV (60%) under the median of 5 laboratories' measurements, which span 1.4 eV. This stack's HSE06 barrier for holes from GaN into amorphous Al₂O₃, at its (000-1) face, is 0.56 eV (28%) under one laboratory's measurement. This stack's HSE06 barrier for electrons from GaN into amorphous Al₂O₃, at its (0001) face, is 0.40 eV (18%) under one laboratory's measurement. A 4×4 k-mesh moved r²SCAN's formation energies of seven defects by up to 0.03 eV (about 1%) in a stack on Si that is 12 Å wide, and a Si vacancy's by 0.18 eV (about 5%) in one of 11 Å. The search for forms had one round unless the method says two, and it can miss a lower one, above all in a glass. After one round, a harder search put some charge over 0.1 eV lower in r²SCAN in 18 of 70 random defects, by 0.55 eV on average (19% of those formation energies) and up to 1.3. After two, a third round did so in 8 of 50 others, by 0.47 eV on average (23% of those formation energies) and up to 1.0. A state with fewer than two unpaired electrons had our DFT code's light search for lower electronic states, and its standard one lowered none of 180 such states. In 139 defects, VASP's r²SCAN levels on the same structures differed by 0.02 eV on average (0.8% of the first layer's HSE06 gap). In 73 cases drawn at random, a wider search from another seed found a passivated form over 0.1 eV lower in r²SCAN for 21, by up to 3.44 eV (74% of its binding energy). In 69 cases, VASP's r²SCAN binding energy on the same structures differed by 0.03 eV on average (0.5%).", "notes": ["The lone interstitial: In HSE06's charge +1 it brings the new bonds N14–Ga59 and N74–H286. In HSE06's charge −1 it brings the new bonds Ga46–H286, Ga48–H286 and Ga58–H286.", "Bare: In HSE06's charge +4, +3, +2 and +1 a neighbouring N has moved into the vacant site and left its own, which makes another defect. So a level between such a charge and another joins two different defects.", "Bare: In HSE06 these atoms have left their sites in the clean stack, by up to 2.1 Å: in charge +4, +3 and +2, O151 and O225; in charge +1, N125, O151 and O225. The energies and levels of such a charge include that rearrangement.", "Bare: In charge +1 the atoms ended in different forms in HSE06 and r²SCAN, so part of their difference is one of structure.", "Bare: In HSE06's charge +4, +3, +2 and +1 the stack has rebonded well beyond the defect, and an atom over 5 Å away has moved by over 1 Å. Its energy and levels include that rearrangement.", "Bare: In r²SCAN charge +1 has another spin than in HSE06.", "With the passivant: In charge +1 the atoms ended in different forms in HSE06 and r²SCAN, so part of their difference is one of structure."], "conventions": "Edges, levels and orbitals count from each functional's own valence edge of GaN, where that layer comes nearest to the bare defect, though a lone interstitial inside that layer counts from the edge at its own place. A built-in field makes that edge vary with depth, which moves any energy that changes the charge. A binding energy is what it takes to remove the passivant, and a reaction energy is negative where passivation gives energy off. An energy at an edge or at mid-gap has the Fermi level there in GaN, and each defect in its lowest held charge. Atoms keep their numbers in the clean stack, added ones follow those, and z runs across the layers. Each near atom is at its periodic image nearest the defect, so a bond may cross the cell's edge. An IAO charge is an atom's charge in our DFT code's intrinsic atomic orbitals.", "band_edges_eV": {"HSE06": {"GaN": {"valence": 0.0, "conduction": 3.21}, "amorphous Al₂O₃": {"valence": -0.39, "conduction": 5.04}}, "HISS": {"GaN": {"valence": 0.0, "conduction": 4.06}, "amorphous Al₂O₃": {"valence": -0.64, "conduction": 5.87}}, "TASK": {"GaN": {"valence": 0.0, "conduction": 3.11}, "amorphous Al₂O₃": {"valence": -0.24, "conduction": 5.88}}, "r²SCAN": {"GaN": {"valence": 0.0, "conduction": 2.36}, "amorphous Al₂O₃": {"valence": -0.13, "conduction": 4.24}}, "G₀W₀ from HSE06, in the bulk crystal, on HSE06's scale, with no like correction to the defect's levels": {"known_error": "G₀W₀'s edges aren't shown to be better than the hybrids'. It has no vertex terms or vibrations, its gap of Si is 1.41 eV, or 26% over the 1.12 measured at room temperature, and a start from r²SCAN made seven crystals' gaps 6 to 15% narrower.", "GaN": {"valence": -0.8, "conduction": 3.11}}}, "binding_energy_eV": {"against 3 free H atoms": {"with both in charge +2": {"HSE06": 11.2, "HISS": 11.75, "r²SCAN": 11.24}, "with both in charge +1": {"HSE06": 13.55, "HISS": 14.22, "r²SCAN": 13.74}, "with both in charge 0": {"HSE06": 14.44, "HISS": 14.54, "r²SCAN": 14.1}, "at the valence edge": {"HSE06": 9.94, "HISS": 9.88, "r²SCAN": 10.99}, "at mid-gap": {"HSE06": 13.59, "HISS": 14.17, "r²SCAN": 14.01}, "at the conduction edge": {"HSE06": 10.09, "HISS": 9.02, "r²SCAN": 10.89}}, "against 3 separate atoms of interstitial H, as found at one place 5.1 Å into the GaN": {"at the valence edge, where HSE06 gives that the charge +1": {"HSE06": 0.76, "r²SCAN": 3.43}, "at mid-gap, where HSE06 gives that the charge +1": {"HSE06": 9.23, "r²SCAN": 9.98}, "at the conduction edge, where HSE06 gives that the charge −1": {"HSE06": 8.48, "r²SCAN": 9.74}}}, "reaction_energy_at_mid-gap_eV": {"exchanging atoms with H₂ molecules": {"HSE06": -6.8, "HISS": -7.39, "r²SCAN": -7.0}}, "effect on the gap of GaN": {"bare, it has a deep level in the gap, though the search didn't reach charge +5, which may be lower; with the passivant, it has a deep level in the gap": ["HSE06", "HISS"], "bare, it has a deep level in the gap, though the search didn't reach charge +5, which may be lower; with the passivant, it is neutral across the gap": ["TASK", "r²SCAN"]}, "lowest_held_charges_as_the_Fermi_level_rises_through_that_gap": {"bare": {"HSE06": ["+4", "+3", "+2", "−3"], "HISS": ["+4", "+3", "+2", "−1", "−2", "−3"], "TASK": ["+3", "+2", "−1", "−2", "−3"], "r²SCAN": ["+3", "+2", "−1", "−2", "−3"]}, "passivated": {"HSE06": ["+2", "0"], "HISS": ["+2", "0"], "TASK": ["0"], "r²SCAN": ["0"]}}, "charge_transition_levels_eV": {"bare": {"+4/+3": {"HSE06": 0.1, "HISS": 0.54, "TASK": -0.41, "r²SCAN": -0.4}, "+3/+2": {"HSE06": 1.16, "HISS": 1.33, "TASK": 0.74, "r²SCAN": 0.69}, "+2/+1, which are never the lowest together in HSE06": {"HSE06": 2.85, "HISS": 3.31, "TASK": 2.32, "r²SCAN": 2.22}, "+2/−1": {"HSE06": 1.88, "HISS": 2.16, "TASK": 1.21, "r²SCAN": 1.17}, "+2/−2": {"HSE06": 1.87, "HISS": 2.19, "TASK": 1.24, "r²SCAN": 1.21}, "+1/0, which are never the lowest together in HSE06": {"HSE06": 1.21, "HISS": 1.12, "TASK": 0.31, "r²SCAN": 0.2}, "0/−1, which are never the lowest together in HSE06": {"HSE06": 1.58, "HISS": 2.05, "TASK": 1.01, "r²SCAN": 1.09}, "−1/−2, which are never the lowest together in HSE06": {"HSE06": 1.83, "HISS": 2.28, "TASK": 1.32, "r²SCAN": 1.33}, "−2/−3": {"HSE06": 1.87, "HISS": 2.32, "TASK": 1.4, "r²SCAN": 1.47}}, "passivated": {"+2/+1, which are never the lowest together in HSE06": {"HSE06": 0.5, "HISS": 0.84, "TASK": -0.53, "r²SCAN": -0.27}, "+2/0": {"HSE06": 0.41, "HISS": 0.82, "TASK": -0.37, "r²SCAN": -0.22}, "+1/0, which are never the lowest together in HSE06": {"HSE06": 0.32, "HISS": 0.8, "TASK": -0.2, "r²SCAN": -0.17}}}, "agreement_of_the_functionals": {"spread_of_the_binding_energy_at_mid-gap": "0.58 eV, or 4% of HSE06's binding energy", "all_give_the_reaction_with_the_elements_one_sign": true}, "bare_at_mid-gap_in_HSE06": [{"charge": "+2", "net_spin_moment_mu_B": 1, "atoms": [{"atom": "N94", "bonds_angstrom": {"Ga109": 1.841, "Ga119": 1.85, "Ga79": 1.871}, "bond_angles_degrees": [111.9, 112.0, 113.8], "iao_charge": -0.91, "iao_charge_in_the_clean_stack": -0.85}, {"atom": "N98", "bonds_angstrom": {"N125": 1.446, "Ga107": 1.987, "Ga83": 2.003, "Ga114": 2.092}, "bond_angles_degrees": [100.6, 100.7, 101.3, 110.7, 117.2, 124.2], "iao_charge": -0.52, "iao_charge_in_the_clean_stack": -0.85}, {"atom": "N91", "bonds_angstrom": {"N125": 1.449, "Ga106": 1.982, "Ga76": 2.009, "Ga120": 2.114}, "bond_angles_degrees": [100.4, 101.0, 101.6, 110.6, 118.2, 122.8], "iao_charge": -0.52, "iao_charge_in_the_clean_stack": -0.85}, {"atom": "N125", "bonds_angstrom": {"N98": 1.446, "N91": 1.449}, "bond_angles_degrees": [118.5], "iao_charge": -0.06, "iao_charge_in_the_clean_stack": -0.85}, {"atom": "Ga136", "bonds_angstrom": {"O151": 1.9, "N135": 1.925, "N121": 1.944, "O225": 2.086}, "bond_angles_degrees": [90.0, 105.1, 110.6, 112.4, 117.7, 121.3], "iao_charge": 1.02, "iao_charge_in_the_clean_stack": 0.94}, {"atom": "Ga139", "bonds_angstrom": {"O151": 1.919, "N124": 1.922, "N134": 1.924, "O154": 1.971}, "bond_angles_degrees": [98.3, 108.5, 109.2, 109.4, 114.6, 116.0], "iao_charge": 1.02, "iao_charge_in_the_clean_stack": 0.94}, {"atom": "Ga143", "bonds_angstrom": {"O151": 1.907, "N129": 1.923, "N122": 1.925, "O158": 1.97}, "bond_angles_degrees": [90.1, 104.7, 106.9, 116.2, 117.0, 120.9], "iao_charge": 1.01, "iao_charge_in_the_clean_stack": 0.94}, {"atom": "O151", "bonds_angstrom": {"Ga136": 1.9, "Ga143": 1.907, "Ga139": 1.919}, "bond_angles_degrees": [114.4, 121.0, 124.0], "iao_charge": -0.73, "iao_charge_in_the_clean_stack": -0.84}], "distances_across_the_defect_angstrom": {"N98–N125": 1.45, "N91–N125": 1.45, "N98–N91": 2.49, "N94–N125": 2.67, "N94–N91": 3.17, "N94–N98": 3.21}, "new_bonds_angstrom": {"N91–N125": 1.45, "N98–N125": 1.45, "Ga136–O225": 2.09, "Ga139–O151": 1.92, "Ga143–O151": 1.91, "O212–Al252": 1.99}, "broken_bonds_angstrom": {"N125–Ga136": 3.38, "N125–Ga139": 3.82, "N125–Ga143": 3.15, "O151–Al230": 3.04, "O151–Al275": 3.53, "Al203–O237": 2.41, "O212–Al231": 2.9, "O225–Al252": 3.74}, "largest_move_of_a_host_atom_angstrom": {"within 5 Å": 2.14, "beyond": 1.82}, "hirshfeld_spins": {"N125": 0.61}, "hyperfine_couplings_MHz": [{"atom": "Ga107", "isotope": "Ga-69", "isotropic": 176.3, "principal_values": [165.5, 166.5, 196.9]}, {"atom": "Ga106", "isotope": "Ga-69", "isotropic": 172.7, "principal_values": [162.1, 163.0, 192.9]}, {"atom": "N125", "isotope": "N-14", "isotropic": 53.7, "principal_values": [12.9, 13.9, 134.1]}, {"atom": "N94", "isotope": "N-14", "isotropic": 11.9, "principal_values": [9.2, 9.2, 17.3]}], "localised_orbitals": [{"eV": -0.48, "spin": "down", "filling": 1.0, "share_on_the_near_atoms": 0.42, "largest_shares": {"N125": 0.13, "N98": 0.09, "N91": 0.07, "N94": 0.04}}, {"eV": -0.19, "spin": "up", "filling": 1.0, "share_on_the_near_atoms": 0.72, "largest_shares": {"N94": 0.32, "N125": 0.13, "N91": 0.08, "N98": 0.07}}, {"eV": 0.15, "spin": "down", "filling": 1.0, "share_on_the_near_atoms": 0.78, "largest_shares": {"N94": 0.56}}, {"eV": 0.54, "spin": "up", "filling": 1.0, "share_on_the_near_atoms": 0.84, "largest_shares": {"N125": 0.29, "N94": 0.27, "N98": 0.08, "N91": 0.08}}, {"eV": 3.49, "spin": "down", "filling": 0.0, "share_on_the_near_atoms": 0.67, "largest_shares": {"N125": 0.38, "N98": 0.06}}], "included_correction_for_periodic_images_eV": 0.45}], "passivated_in_HSE06": [{"charge": "+2", "net_spin_moment_mu_B": 0, "atoms": [{"atom": "H286", "bonds_angstrom": {"N94": 1.011}, "iao_charge": 0.25}, {"atom": "H287", "bonds_angstrom": {"N91": 1.011}, "iao_charge": 0.25}, {"atom": "H288", "bonds_angstrom": {"N98": 1.01}, "iao_charge": 0.25}, {"atom": "N94", "bonds_angstrom": {"H286": 1.011, "Ga109": 1.943, "Ga119": 1.952, "Ga79": 1.986}, "bond_angles_degrees": [105.3, 106.0, 108.2, 112.0, 112.1, 112.8], "iao_charge": -0.81, "iao_charge_in_the_clean_stack": -0.85}, {"atom": "N98", "bonds_angstrom": {"H288": 1.01, "Ga114": 1.943, "Ga107": 1.945, "Ga83": 1.971}, "bond_angles_degrees": [105.4, 106.4, 107.0, 111.7, 112.4, 113.3], "iao_charge": -0.81, "iao_charge_in_the_clean_stack": -0.85}, {"atom": "N91", "bonds_angstrom": {"H287": 1.011, "Ga106": 1.948, "Ga120": 1.954, "Ga76": 1.986}, "bond_angles_degrees": [106.0, 106.1, 107.2, 110.6, 112.0, 114.4], "iao_charge": -0.81, "iao_charge_in_the_clean_stack": -0.85}, {"atom": "N125", "bonds_angstrom": {"O151": 1.528, "Ga136": 1.94, "Ga139": 1.973, "Ga143": 1.988}, "bond_angles_degrees": [69.8, 107.1, 108.4, 115.5, 118.7, 123.0], "iao_charge": -0.5, "iao_charge_in_the_clean_stack": -0.85}, {"atom": "O151", "bonds_angstrom": {"N125": 1.528, "Ga136": 2.013, "Al230": 2.069}, "bond_angles_degrees": [64.8, 122.3, 139.0], "iao_charge": -0.49, "iao_charge_in_the_clean_stack": -0.84}], "distances_across_the_defect_angstrom": {"N98–N91": 3.39, "N94–N98": 3.4, "N94–N91": 3.42, "N94–N125": 4.03, "N91–N125": 4.08, "N98–N125": 4.15}, "new_bonds_angstrom": {"N91–H287": 1.01, "N94–H286": 1.01, "N98–H288": 1.01, "N125–O151": 1.53}, "broken_bonds_angstrom": {"O151–Al275": 2.41}, "largest_move_of_a_host_atom_angstrom": {"within 5 Å": 0.91, "beyond": 0.29}, "localised_orbitals": [{"eV": 3.9, "spin": "both", "filling": 0.0, "share_on_the_near_atoms": 0.5, "largest_shares": {"N125": 0.13, "O151": 0.12, "Ga136": 0.07, "H286": 0.05}}], "included_correction_for_periodic_images_eV": 0.51}, {"charge": "+1", "net_spin_moment_mu_B": 1, "atoms": [{"atom": "H286", "bonds_angstrom": {"N98": 1.012}, "iao_charge": 0.26}, {"atom": "H287", "bonds_angstrom": {"N125": 1.015}, "iao_charge": 0.26}, {"atom": "H288", "bonds_angstrom": {"N91": 1.012}, "iao_charge": 0.26}, {"atom": "N94", "bonds_angstrom": {"Ga109": 1.936, "Ga119": 1.945, "Ga79": 1.964}, "bond_angles_degrees": [115.0, 115.2, 115.4], "iao_charge": -0.6, "iao_charge_in_the_clean_stack": -0.85}, {"atom": "N98", "bonds_angstrom": {"H286": 1.012, "Ga114": 1.947, "Ga107": 1.953, "Ga83": 1.967}, "bond_angles_degrees": [103.9, 105.4, 109.9, 111.7, 112.2, 113.1], "iao_charge": -0.81, "iao_charge_in_the_clean_stack": -0.85}, {"atom": "N91", "bonds_angstrom": {"H288": 1.012, "Ga106": 1.948, "Ga120": 1.95, "Ga76": 1.971}, "bond_angles_degrees": [103.7, 105.3, 109.9, 111.2, 112.3, 113.8], "iao_charge": -0.81, "iao_charge_in_the_clean_stack": -0.85}, {"atom": "N125", "bonds_angstrom": {"H287": 1.015, "Ga143": 1.949, "Ga139": 1.961, "Ga136": 1.967}, "bond_angles_degrees": [100.9, 105.9, 109.6, 111.0, 112.5, 116.6], "iao_charge": -0.81, "iao_charge_in_the_clean_stack": -0.85}, {"atom": "O181", "bonds_angstrom": {"Al196": 1.773, "Al252": 1.853, "Al209": 1.936}, "bond_angles_degrees": [99.7, 106.3, 131.0], "iao_charge": -0.89, "iao_charge_in_the_clean_stack": -0.89}], "distances_across_the_defect_angstrom": {"N98–N91": 3.37, "N94–N98": 3.48, "N94–N91": 3.48, "N94–N125": 3.49, "N98–N125": 3.5, "N91–N125": 3.52}, "new_bonds_angstrom": {"N91–H288": 1.01, "N98–H286": 1.01, "N125–H287": 1.02, "O155–Al213": 1.83, "O181–Al209": 1.94}, "broken_bonds_angstrom": {"O181–Al213": 3.09}, "largest_move_of_a_host_atom_angstrom": {"within 5 Å": 0.22, "beyond": 0.68}, "hirshfeld_spins": {"N94": 0.74}, "hyperfine_couplings_MHz": [{"atom": "Ga109", "isotope": "Ga-69", "isotropic": -111.1, "principal_values": [-113.3, -110.9, -109.1]}, {"atom": "N94", "isotope": "N-14", "isotropic": 29.4, "principal_values": [-8.6, -8.5, 105.4]}, {"atom": "Ga119", "isotope": "Ga-69", "isotropic": -101.5, "principal_values": [-103.3, -100.8, -100.4]}, {"atom": "Ga79", "isotope": "Ga-69", "isotropic": -95.8, "principal_values": [-100.4, -97.3, -89.8]}], "localised_orbitals": [{"eV": 1.01, "spin": "down", "filling": 0.0, "share_on_the_near_atoms": 0.8, "largest_shares": {"N94": 0.64}}], "included_correction_for_periodic_images_eV": 0.16}, {"charge": "0", "net_spin_moment_mu_B": 0, "atoms": [{"atom": "H286", "bonds_angstrom": {"N98": 1.019}, "iao_charge": 0.28}, {"atom": "H287", "bonds_angstrom": {"N125": 1.021}, "iao_charge": 0.28}, {"atom": "H288", "bonds_angstrom": {"N91": 1.019}, "iao_charge": 0.28}, {"atom": "N94", "bonds_angstrom": {"Ga109": 1.885, "Ga119": 1.894, "Ga79": 1.907}, "bond_angles_degrees": [108.8, 108.9, 109.3], "iao_charge": -0.94, "iao_charge_in_the_clean_stack": -0.85}, {"atom": "N98", "bonds_angstrom": {"H286": 1.019, "Ga107": 1.942, "Ga114": 1.942, "Ga83": 1.959}, "bond_angles_degrees": [102.0, 102.2, 111.6, 112.5, 112.8, 114.8], "iao_charge": -0.82, "iao_charge_in_the_clean_stack": -0.85}, {"atom": "N91", "bonds_angstrom": {"H288": 1.019, "Ga106": 1.937, "Ga120": 1.944, "Ga76": 1.962}, "bond_angles_degrees": [101.3, 102.7, 111.3, 112.3, 113.6, 114.7], "iao_charge": -0.82, "iao_charge_in_the_clean_stack": -0.85}, {"atom": "N125", "bonds_angstrom": {"H287": 1.021, "Ga143": 1.937, "Ga136": 1.953, "Ga139": 1.956}, "bond_angles_degrees": [97.3, 108.1, 109.9, 111.1, 113.3, 116.7], "iao_charge": -0.82, "iao_charge_in_the_clean_stack": -0.85}, {"atom": "O181", "bonds_angstrom": {"Al196": 1.774, "Al252": 1.854, "Al209": 1.933}, "bond_angles_degrees": [99.8, 107.3, 130.7], "iao_charge": -0.89, "iao_charge_in_the_clean_stack": -0.89}], "distances_across_the_defect_angstrom": {"N94–N98": 3.25, "N94–N91": 3.26, "N94–N125": 3.27, "N98–N91": 3.36, "N98–N125": 3.49, "N91–N125": 3.52}, "new_bonds_angstrom": {"N91–H288": 1.02, "N98–H286": 1.02, "N125–H287": 1.02, "O155–Al213": 1.83, "O181–Al209": 1.93}, "broken_bonds_angstrom": {"O181–Al213": 3.1}, "largest_move_of_a_host_atom_angstrom": {"within 5 Å": 0.17, "beyond": 0.69}, "localised_orbitals": [{"eV": -0.19, "spin": "both", "filling": 1.0, "share_on_the_near_atoms": 0.51, "largest_shares": {"N94": 0.34, "N93": 0.06}}], "included_correction_for_periodic_images_eV": 0.0, "near_atoms_angstrom": {"H286": [0.92, 0.05, -0.54], "H288": [-0.85, 0.47, -0.51], "H287": [-0.04, -0.38, 1.08], "N98": [1.82, 0.45, -0.79], "N94": [-0.47, -1.86, -0.7], "N91": [-1.44, 1.26, -0.77], "N125": [-0.03, -0.21, 2.09], "Ga107": [2.15, 2.23, -0.07], "Ga106": [-0.92, 2.97, -0.03], "Ga143": [1.74, 0.41, 2.57], "Ga136": [-1.37, 1.09, 2.67], "Ga114": [3.08, -0.87, -0.12], "Ga109": [0.81, -3.09, -0.09], "Ga119": [-2.18, -2.38, -0.08], "Ga79": [-0.48, -1.86, -2.61], "Ga120": [-3.17, 0.68, -0.08], "Ga83": [1.73, 0.44, -2.75], "Ga76": [-1.37, 1.2, -2.73], "N65": [-0.04, -0.08, -3.31], "Ga139": [-0.51, -2.02, 2.65], "N105": [-3.54, -1.1, -0.73], "N124": [0.87, -3.17, 1.92], "N134": [-2.24, -2.45, 1.89], "Al196": [-0.75, 4.85, 5.15], "O181": [-0.41, 4.67, 6.88], "Al252": [-0.72, 3.25, 8.03], "Al209": [-0.94, -5.41, 7.8]}}], "hydrogen's_vibrations_in_r²SCAN": {"charge": "0", "stretches_with_only_that_bond's_atoms_moving_per_cm": [{"bond": "N91–H288", "length_angstrom": 1.021, "with_H": {"harmonic": 3390, "anharmonic_fundamental": 3213}, "with_D": {"harmonic": 2477, "anharmonic_fundamental": 2382}}], "harmonic_modes_of_its_H_with_all_other_atoms_held_per_cm": [826, 887, 910, 1014, 1037, 1064, 3242, 3267, 3304], "their_zero_point_energy_eV": {"H": 0.964, "D": 0.682}}, "higher_forms_with_the_passivant": {"charge +1": {"r²SCAN": [{"eV_higher": 0.04, "net_spin_moment_mu_B": 1, "new_bonds_angstrom": {"N94–H286": 1.02, "N98–H287": 1.02, "N125–H288": 1.02}}]}, "charge 0": {"HSE06": [{"eV_higher": 0.17, "net_spin_moment_mu_B": 0, "new_bonds_angstrom": {"N91–H287": 1.02, "N98–H286": 1.02, "N125–H288": 1.02}}], "r²SCAN": [{"eV_higher": 0.03, "net_spin_moment_mu_B": 0, "new_bonds_angstrom": {"N91–H288": 1.02, "N94–H286": 1.02, "N125–H287": 1.02, "O155–Al213": 1.83, "O181–Al209": 1.94}, "broken_bonds_angstrom": {"O181–Al213": 3.08}}, {"eV_higher": 0.15, "net_spin_moment_mu_B": 0, "new_bonds_angstrom": {"N91–H287": 1.02, "N98–H286": 1.02, "N125–H288": 1.02}}, {"eV_higher": 0.21, "net_spin_moment_mu_B": 0, "new_bonds_angstrom": {"N94–H286": 1.02, "N98–H287": 1.02, "N125–H288": 1.02}}, {"eV_higher": 0.37, "net_spin_moment_mu_B": 0, "new_bonds_angstrom": {"N91–H288": 1.02, "N94–H286": 1.02, "N98–H287": 1.02}}, {"eV_higher": 0.91, "net_spin_moment_mu_B": 0, "new_bonds_angstrom": {"N94–H286": 1.02, "N98–H287": 1.02, "N125–H288": 1.03, "O155–Al213": 1.83, "O181–Al209": 1.93}, "broken_bonds_angstrom": {"O181–Al213": 3.09}}, {"eV_higher": 2.35, "net_spin_moment_mu_B": 0, "new_bonds_angstrom": {"N65–H288": 1.03, "Ga79–H288": 1.9, "N91–H287": 1.03, "N125–H286": 1.03, "O155–Al213": 1.83, "O181–Al209": 1.94}, "broken_bonds_angstrom": {"N65–Ga79": 2.57, "O181–Al213": 3.09}}, {"eV_higher": 5.08, "net_spin_moment_mu_B": 0, "new_bonds_angstrom": {"N65–H287": 1.03, "Ga79–H287": 1.9, "N91–H286": 1.03, "N129–H288": 1.04, "O155–Al213": 1.83, "O181–Al209": 1.93}, "broken_bonds_angstrom": {"N65–Ga79": 2.56, "O181–Al213": 3.1}}]}}, "charges_tried_and_not_held_with_the_passivant": {"r²SCAN": {"+4": "a hole lay in the stack's own filled states, wholly or in part", "+3": "a hole lay in the stack's own filled states, wholly or in part"}}, "run_times": ["r²SCAN relaxation in our DFT code, 50 runs (284 to 286 atoms): 75 to 1,506 s each on 16 vCPUs (AMD EPYC, AMD EPYC 9755, AMD EPYC 9R45, Intel Xeon, Intel Xeon 6975P-C).", "search of the defect's forms with the learned potential PET-MAD, 6 runs (284 to 287 atoms): 247 to 578 s each on 16 vCPUs (AMD EPYC, Intel Xeon).", "r²SCAN single point with a search for lower states in our DFT code, 9 runs (284 to 286 atoms): 141 to 1,100 s each on 16 vCPUs (AMD EPYC, AMD EPYC 9755, Intel Xeon, Intel Xeon 6975P-C).", "r²SCAN rough single points on the proposed forms in our DFT code, 20 runs (284 to 287 atoms): 104 to 568 s each on 16 vCPUs (AMD EPYC, AMD EPYC 9755, Intel Xeon, Intel Xeon 6975P-C, Intel Xeon Platinum 8488C).", "relaxations with a learned potential, and not DFT, 30 runs (284 to 287 atoms): 4 to 25 s each on one shared H100.", "r²SCAN relaxation in our DFT code, 112 runs (284 to 287 atoms): 11 to 50 s each on one H100.", "r²SCAN single point with a search for lower states in our DFT code, 13 runs (284 to 287 atoms): 15 to 25 s each on one H100.", "HSE06 relaxation in our DFT code, 4 runs (285 to 286 atoms): 310 to 690 s each on 16 vCPUs (AMD EPYC, Intel Xeon).", "HSE06 single point with a search for lower states in our DFT code, 4 runs (285 to 286 atoms): 611 to 1,440 s each on 32 vCPUs (AMD EPYC, Intel Xeon).", "HSE06 relaxation in our DFT code, 15 runs (284 to 287 atoms): 17 to 70 s each on one H100.", "HSE06 single point with a search for lower states in our DFT code, 11 runs (284 to 287 atoms): 38 to 106 s each on one H100.", "HISS single point with a search for lower states in our DFT code, 11 runs (284 to 287 atoms): 53 to 126 s each on one H100.", "HISS single point with a search for lower states in our DFT code (285 atoms): 607 s on 32 vCPUs (AMD EPYC).", "TASK single point with a search for lower states in our DFT code, 11 runs (284 to 287 atoms): 13 to 34 s each on one H100.", "TASK single point with a search for lower states in our DFT code (285 atoms): 132 s on 16 vCPUs (AMD EPYC).", "r²SCAN displacements of hydrogen in our DFT code (287 atoms): 876 s on 16 vCPUs (AMD EPYC).", "HSE06 relaxation in our DFT code (286 atoms): 382 s on 32 vCPUs (AMD EPYC)."]}